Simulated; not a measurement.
{"formula": "MgFeP2O7", "space_group": "P-1", "property": "altermagnetism and spin splitting", "method": {"name": "r²SCAN+U (U = 2.5 eV on Fe)", "program": "dft", "known_error": "Its classing of a given order agreed with a second analysis for all 137 antiferromagnets in our tests, so it is as sure as the calculated order and structure."}, "notes": ["These values belong to the calculated collinear order, which may well not be the real one, and another order would have others.", "The remaining notes are on the crystal's structure and ground state.", "In our tests on oxides, the gap in r²SCAN with a U missed measured ones by 0.5 eV on average, and was about as often too wide as too narrow.", "r²SCAN+U can choose the wrong magnetic order, or give one to a crystal that really has none."], "values": {"is_altermagnet": false, "largest_spin_moment_within_a_sphere_μB": 3.39}, "structure": {"cell": {"a": 5.495, "b": 6.365, "c": 7.343, "alpha": 82.12, "beta": 86.42, "gamma": 72.25}, "sites": [["Mg", "2i", 0.1707, 0.3442, 0.3487], ["Fe", "2i", 0.2384, 0.8435, 0.8028], ["P", "2i", 0.2763, 0.8016, 0.3879], ["P", "2i", 0.3067, 0.3182, 0.908], ["O", "2i", 0.1092, 0.649, 0.4314], ["O", "2i", 0.1245, 0.0422, 0.3309], ["O", "2i", 0.1406, 0.549, 0.8294], ["O", "2i", 0.1918, 0.1356, 0.8887], ["O", "2i", 0.3892, 0.3145, 0.1029], ["O", "2i", 0.4319, 0.7201, 0.2084], ["O", "2i", 0.4577, 0.7785, 0.544]], "relaxed_in": "r²SCAN+U (U = 2.5 eV on Fe)", "starting_structure": "a calculated one from the Materials Project"}, "ground_state": {"method": "r²SCAN+U", "program": "dft", "energy_above_hull_meV_per_atom": 0, "magnetic_order": "antiferromagnetic"}, "notes_on_the_results": {"notes": ["In the calculated order, spins are parallel out to 5.14 Å, and opposed in all of the Fe–Fe pairs at 5.17 Å and in all at 5.49 Å. The real crystal's pattern can be another.", "It isn't an altermagnet, since a translation takes one spin's atoms to the other's, which makes the two spins' bands the same at every k-point. None of the orders that were searched is one."]}}